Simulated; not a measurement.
{"formula": "KNaFeSi4O10", "space_group": "P-1", "property": "orbital make-up of the electronic states", "method": {"name": "r²SCAN+U (U = 2.5 eV on Fe), with Löwdin's projections of the states", "program": "our DFT code", "known_error": "In our tests on eleven compounds of Cr to Ni, VASP's U, which acts on other orbitals than our DFT code's, gave the d states 1 to 9 points more of the valence edge, in one made the lowest empty state another band's, and moved the d states' centre up by up to 0.4 eV and the anion's p down by up to 0.6 in the five where those were compared, while another choice of orbitals often changes a share by 10 to 60% of itself."}, "notes": ["Our DFT code projects the states on free atoms' orbitals, made orthogonal by Löwdin's method, and our own script averages over energy, so counts and shares are approximate.", "A shell's centre is the mean energy of the middle 80% of its filled states, over all its element's atoms, and its marks are the means around their 10% and 90% points. Its count includes its share of the bonds, so a formally empty shell has one too.", "What a shell has below the lowest energy that is counted, as in the 2s bands of N, O and F, is left out, so its count can be short.", "Energies are from the valence-band top, and states are counted down to −12 eV, or −17 for K 3p. A shell may have gaps between its marks, so its centre is a mean and needn't be a level. Weight in a distant band can pull a mark far out, and the centre too.", "The U lowers the filled states of the shell that it acts on and raises the empty ones, so these figures depend on its size.", "The shares of the highest filled and the lowest empty state are means over any states that are degenerate with them. Those within 0.3 eV can differ, since a flatter band nearby can outweigh that state.", "The remaining notes are on the crystal's structure and ground state.", "In our tests on oxides, the gap in r²SCAN with a U missed measured ones by 0.5 eV on average, and was about as often too wide as too narrow.", "r²SCAN+U can choose the wrong magnetic order, or give one to a crystal that really has none."], "caution": "Some of these results are doubtful; see the notes after them.", "values": {"filled_shells": {"K 3p": {"electrons_per_atom": 6.0, "centre_eV": -13.73, "lower_mark_eV": -13.8, "upper_mark_eV": -13.7}, "Fe 3d": {"electrons_per_atom": 6.2, "centre_eV": -3.27, "lower_mark_eV": -5.9, "upper_mark_eV": -0.3}, "Si 3p": {"electrons_per_atom": 0.9, "centre_eV": -6.98, "lower_mark_eV": -9.7, "upper_mark_eV": -4.0}, "O 2p": {"electrons_per_atom": 5.2, "centre_eV": -5.07, "lower_mark_eV": -8.9, "upper_mark_eV": -2.8}}, "shares_within_0.3_eV_of_the_valence_band_top_percent": {"Fe 3d": 93, "O 2p": 6, "the rest": 2}, "shares_within_0.3_eV_of_the_conduction_band_bottom_percent": {"Fe 3d": 7, "O 2p": 3, "Si 3p": 3, "the rest": 87}, "shares_of_the_highest_filled_state_percent": {"Fe 3d": 94, "O 2p": 6, "the rest": 1}, "shares_of_the_lowest_empty_state_percent": {"Si 3p": 2, "O 2p": 1, "the rest": 97}, "other_spins_edge_below_the_valence_band_top_eV": 1.21, "other_spins_edge_above_the_conduction_band_bottom_eV": 0.03, "top_and_bottom_have_opposite_spins": true}, "structure": {"cell": {"a": 6.99, "b": 8.118, "c": 9.952, "alpha": 104.68, "beta": 101.24, "gamma": 114.37}, "sites": [["K", "2i", 0.1742, 0.3067, 0.0096], ["Na", "2i", 0.2485, 0.7823, 0.4093], ["Fe", "2i", 0.2503, 0.1992, 0.5918], ["Si", "2i", 0.1024, 0.8674, 0.7283], ["Si", "2i", 0.2537, 0.5847, 0.7849], ["Si", "2i", 0.3275, 0.1278, 0.2709], ["Si", "2i", 0.424, 0.8051, 0.1316], ["O", "2i", 0.0853, 0.908, 0.5797], ["O", "2i", 0.0865, 0.6561, 0.7115], ["O", "2i", 0.0946, 0.1296, 0.2079], ["O", "2i", 0.147, 0.355, 0.7173], ["O", "2i", 0.2789, 0.9175, 0.1592], ["O", "2i", 0.2925, 0.648, 0.9618], ["O", "2i", 0.3323, 0.0372, 0.8639], ["O", "2i", 0.3941, 0.1458, 0.4377], ["O", "2i", 0.4371, 0.6981, 0.2427], ["O", "2i", 0.4934, 0.6991, 0.7651]], "relaxed_in": "r²SCAN+U (U = 2.5 eV on Fe)", "starting_structure": "a measured one from the Crystallography Open Database"}, "ground_state": {"method": "r²SCAN+U", "program": "our DFT code", "energy_above_hull_meV_per_atom": 0, "magnetic_order": "ferromagnetic", "kind_of_order_is_decided_in_this_method": false}, "notes_on_the_results": {"notes": ["The highest energy at which K 3p holds most of the states is −13.65 eV, and the next band begins 2.00 eV above that.", "The rest of the states lies in shells that aren't named, such as most elements' outer s, or in no orbital, as between the atoms. At the conduction-band bottom it is so large that the named shells are a poor description. Most metals' empty p shells aren't projected on, so their neighbours' counts and shares take in part of that weight.", "The remaining notes are on the crystal's structure and ground state.", "The lowest calculated mixture of competing phases rests on the fitted energy of Fe, with which that metal's compounds are usually off by 0.1 eV for each of its atoms, and seldom by over 0.3. Alloys and other metal-rich compounds of Fe are left out in r²SCAN+U, and one of them might lower the mixture.", "The magnetic order is undecided, since the lowest states are too close to rank with confidence.", "The electrons with a U may settle in several states, and this is the lowest that a search found in this cell."]}, "run_times": {"this_property": ["Our DFT code, r²SCAN+U single point with density of states (34 atoms, 48 k-points, 432-point k-mesh for the density of states, spin-polarised): 3.7 min on 16 vCPUs (AMD EPYC)."]}}